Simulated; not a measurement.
{"material": "amorphous SiO₂/largely crystalline HfO₂ with an oxide layer of 75% Ga and 25% Al", "family": "dipole layers between amorphous silica and largely crystalline hafnia", "design": {"dopant": "Al", "codopant": "Ga", "share": 75}, "added_cations_1e14_per_cm2": {"Al": 1.81, "Ga": 5.44}, "method": "Learned potentials made this structure. NEP89 quenched the two films, and PET-MAD relaxed them, and then, with every mass set to 25 u, melted the middle of the stack at 5000 K, held it at 3200 K for 4.5 ps, cooled it to 1400 K in 9 ps and then to 100 K, and relaxed it. r²SCAN at 500 eV (PAW, Γ point, dipole correction) then relaxed it for up to 12 steps, towards 0.12 eV/Å. Atoms tagged 0 stayed where the potentials put them, and those tagged 2 moved as one body. The undoped stacks' and crystalline oxides' values were calculated beforehand in the DFT code, with the same PAW files. A threshold shift is the vacuum step of a blank, which is the same stack with a layer of HfO₂, less this stack's.", "check_against_measurements": "This method missed its check: for six elements, differences between mean shifts were 0.32 V off, where 0.25 was allowed and predicting no change gives 0.44. That supports a large change's direction, and not its size. The other quantities are unchecked. Measured with Al alone, in other stacks: +40 mV for each 10¹⁴/cm² (Suarez-Segovia et al., IEEE Electron Device Letters), and +0.12 V for 0.56 nm of its oxide (Zheng et al., IEEE Transactions on Electron Devices, 2022). No measured shift was compared for Ga.", "limits": "There is no silicon channel, gate metal or fixed charge, and the layer was put at the interface by hand. The potentials have no explicit long-range electrostatics. PET-MAD's energies favour large dipoles more than r²SCAN's do, so it probably exaggerates differences between layers. The slab's free faces can set its gap. The melt's height is fixed by an assumed volume for each oxide, which the added thickness mostly repeats.", "note": "This is one small glass. Its step scatters from glass to glass by 0.6 to 1.2 V, depending on the layer, so only the mean of many is a prediction. A state's shares are as the DFT code divides it among the atoms, and another division would give other shares.", "zero_of_the_shifts": "The blank only adds HfO₂ to HfO₂, which should shift nothing, yet its vacuum step lies 0.26 ± 0.05 V from that of the stack with no layer, for an unknown cause. So the zero of these shifts is unsure by about that much, and those from the blank were mostly more negative than the measured ones.", "threshold_shift_of_all_cells_V": {"mean": 0.098, "standard_error": 0.073, "cells": 128, "mean_from_the_stack_with_no_layer": 0.363}, "r2SCAN": {"vacuum_step_hafnia_less_silica_eV": -0.097, "slab_gap_eV": 2.739, "highest_filled_state_shares": {"O": 0.95, "Si": 0.0, "Hf": 0.04, "Ga": 0.01, "Al": 0.0}, "lowest_empty_state_shares": {"O": 0.51, "Si": 0.49, "Hf": 0.0, "Ga": 0.0, "Al": 0.0}, "threshold_shift_V": -1.462, "largest_force_left_eV_per_angstrom": 0.074, "dopants": {"Al": {"effective_coordination_number": 3.97, "oxygen_bond_angstrom": 1.764, "share_of_its_oxygens_on_Si": 0.38, "share_of_its_oxygens_on_Hf": 0.38}, "Ga": {"effective_coordination_number": 4.17, "oxygen_bond_angstrom": 1.876, "share_of_its_oxygens_on_Si": 0.29, "share_of_its_oxygens_on_Hf": 0.71}}, "Si_O_Si_bridges": 42, "oxygens_on_one_Si": 11, "O_O_bonds": 0}, "structure_from_the_learned_potentials": {"cell_angstrom": [10.5, 10.5, 29.0], "elements": "O O Si O O O O Si Si O O Si O O O Si O O Si Si Si O O Si O O O Si O O Si Si O O O O O Si Si O O O Si Si O O Si O O Si O O O O O O O O O Si O Si Si O O O O Si Si O O Si O Hf O Hf O Hf Hf O O Hf Hf O O O O Hf O O O O O O O Hf O Hf O Hf O Hf O O Hf O O Hf O O O Hf O Hf O O O O O Hf O O O Hf O O O O Hf Hf O Hf Hf Hf O O O Hf O O O O O Hf O O Ga Ga O Al Ga O Ga O O O Ga O O O O Ga O Al", "tags": "01110100010100111001001000001100110001001010111011101010000110101111011111221112112122221122211211111212211122222222111112111212122112122221122211111111111111111111", "positions_angstrom": [[2.293, 9.936, 7.463], [7.657, 1.089, 10.488], [6.51, 9.709, 13.933], [2.535, 5.841, 10.688], [10.026, 10.475, 7.668], [5.572, 5.388, 11.011], [7.614, 9.796, 6.36], [3.198, 8.731, 6.869], [0.568, 2.601, 8.936], [3.998, 1.078, 13.138], [9.346, 1.275, 5.571], [4.312, 10.351, 12.109], [1.461, 1.271, 8.944], [9.196, 4.045, 5.703], [5.849, 9.726, 15.395], [6.507, 5.133, 9.77], [6.085, 4.861, 17.081], [6.15, 9.936, 8.515], [1.002, 10.329, 8.363], [0.156, 5.511, 13.84], [3.392, 6.002, 7.745], [3.493, 7.612, 8.022], [9.792, 4.315, 14.495], [0.441, 7.893, 6.068], [5.853, 1.203, 6.553], [0.282, 7.858, 7.71], [1.754, 5.787, 7.812], [6.083, 5.442, 7.01], [9.848, 6.91, 13.852], [5.098, 0.298, 10.763], [0.398, 6.431, 8.52], [9.341, 2.633, 6.492], [5.83, 3.115, 12.467], [3.734, 3.528, 11.02], [2.081, 8.043, 5.797], [0.166, 2.857, 7.394], [4.703, 9.292, 6.387], [2.874, 4.412, 10.002], [6.062, 10.117, 6.899], [10.09, 9.16, 5.487], [3.756, 6.443, 15.388], [6.029, 2.026, 9.014], [3.216, 5.208, 14.545], [9.2, 10.286, 6.263], [0.919, 9.506, 9.828], [1.492, 3.755, 9.56], [1.301, 9.403, 11.435], [9.614, 5.577, 7.925], [9.678, 1.397, 14.842], [4.818, 4.229, 12.027], [9.743, 2.53, 9.832], [6.267, 6.156, 8.454], [7.103, 0.671, 13.558], [4.55, 5.86, 6.544], [5.319, 9.311, 12.852], [10.116, 6.56, 5.557], [7.469, 5.895, 6.237], [5.995, 3.833, 7.014], [8.076, 2.392, 7.472], [6.266, 0.601, 9.738], [7.719, 8.581, 13.874], [9.087, 5.544, 6.348], [8.418, 2.532, 10.732], [3.85, 4.76, 8.715], [1.329, 7.834, 11.92], [0.461, 5.277, 12.253], [9.813, 8.936, 15.472], [1.137, 6.386, 11.304], [6.465, 2.39, 7.496], [7.584, 3.991, 9.993], [0.119, 6.539, 10.056], [8.832, 7.798, 14.766], [8.302, 5.401, 18.219], [8.313, 3.48, 19.185], [4.672, 0.527, 21.503], [8.164, 1.789, 23.082], [2.858, 4.495, 19.85], [2.413, 3.327, 18.133], [2.682, 1.74, 14.388], [6.41, 2.94, 23.511], [4.553, 2.91, 18.246], [8.074, 0.137, 19.297], [9.91, 4.374, 21.98], [3.445, 3.64, 15.175], [4.672, 5.777, 21.498], [9.917, 0.498, 23.456], [1.161, 0.532, 21.499], [4.666, 7.036, 23.079], [1.169, 2.483, 13.464], [0.253, 10.135, 12.443], [9.92, 8.19, 23.509], [8.168, 8.505, 21.696], [4.669, 8.504, 21.691], [0.914, 1.976, 17.492], [9.914, 4.502, 19.969], [4.665, 1.789, 23.082], [6.848, 1.818, 19.327], [4.541, 8.658, 18.906], [1.623, 5.485, 14.501], [4.753, 5.299, 19.091], [6.232, 9.784, 19.937], [1.162, 1.789, 23.081], [1.084, 7.212, 17.473], [1.161, 3.256, 21.69], [1.164, 7.04, 23.076], [3.549, 8.635, 17.055], [5.885, 7.042, 19.159], [7.904, 4.842, 16.194], [6.421, 0.498, 23.454], [4.664, 3.251, 21.687], [2.914, 5.747, 23.441], [9.917, 9.626, 21.983], [8.16, 5.782, 21.499], [2.913, 4.37, 21.977], [8.162, 3.255, 21.692], [1.156, 5.78, 21.496], [6.524, 4.484, 19.899], [3.266, 9.78, 19.876], [9.978, 9.795, 19.836], [10.055, 8.627, 17.858], [1.687, 10.433, 14.894], [2.914, 8.187, 23.507], [2.663, 1.782, 19.486], [4.811, 1.239, 19.492], [1.134, 9.921, 17.892], [6.415, 5.747, 23.455], [8.638, 3.12, 17.171], [6.414, 8.188, 23.513], [1.041, 5.941, 19.29], [6.42, 9.622, 21.985], [8.172, 0.531, 21.501], [0.836, 0.853, 19.347], [7.93, 6.774, 19.508], [6.413, 4.374, 21.982], [5.694, 2.061, 15.668], [9.912, 2.941, 23.509], [2.914, 0.498, 23.45], [8.166, 7.037, 23.083], [2.913, 2.938, 23.507], [0.959, 4.612, 17.916], [9.54, 1.816, 19.506], [1.167, 8.506, 21.685], [9.911, 5.748, 23.451], [2.918, 9.622, 21.982], [3.303, 6.926, 19.01], [3.546, 4.962, 17.421], [9.713, 1.692, 16.716], [6.588, 2.359, 13.968], [8.091, 8.551, 18.523], [5.138, 0.507, 16.268], [2.877, 6.834, 16.979], [9.011, 0.156, 17.473], [4.956, 3.584, 16.48], [7.192, 3.906, 14.677], [4.007, 5.089, 13.123], [5.091, 0.035, 17.949], [2.397, 9.986, 16.568], [8.276, 6.811, 15.891], [9.98, 7.21, 19.432], [3.412, 1.008, 16.243], [2.86, 9.832, 11.637], [10.465, 10.248, 14.253], [8.81, 2.755, 12.264], [9.937, 2.742, 13.637]]}, "structure_after_r2SCAN": {"cell_angstrom": [10.5, 10.5, 29.0], "elements": "O O Si O O O O Si Si O O Si O O O Si O O Si Si Si O O Si O O O Si O O Si Si O O O O O Si Si O O O Si Si O O Si O O Si O O O O O O O O O Si O Si Si O O O O Si Si O O Si O Hf O Hf O Hf Hf O O Hf Hf O O O O Hf O O O O O O O Hf O Hf O Hf O Hf O O Hf O O Hf O O O Hf O Hf O O O O O Hf O O O Hf O O O O Hf Hf O Hf Hf Hf O O O Hf O O O O O Hf O O Ga Ga O Al Ga O Ga O O O Ga O O O O Ga O Al", "tags": "01110100010100111001001000001100110001001010111011101010000110101111011111221112112122221122211211111212211122222222111112111212122112122221122211111111111111111111", "positions_angstrom": [[2.293, 9.936, 7.463], [7.673, 1.094, 10.47], [6.534, 9.794, 13.87], [2.537, 5.879, 10.629], [10.026, 10.475, 7.668], [5.573, 5.426, 10.975], [7.614, 9.796, 6.36], [3.198, 8.731, 6.869], [0.568, 2.601, 8.936], [4.002, 1.134, 13.091], [9.346, 1.275, 5.571], [4.311, 10.389, 12.091], [1.461, 1.271, 8.944], [9.196, 4.045, 5.703], [5.897, 9.853, 15.335], [6.528, 5.146, 9.766], [6.165, 4.959, 16.96], [6.15, 9.936, 8.515], [1.002, 10.329, 8.363], [0.192, 5.602, 13.797], [3.392, 6.002, 7.745], [3.493, 7.612, 8.022], [9.875, 4.397, 14.483], [0.441, 7.893, 6.068], [5.853, 1.203, 6.553], [0.282, 7.858, 7.71], [1.754, 5.787, 7.812], [6.083, 5.442, 7.01], [9.849, 6.979, 13.744], [5.095, 0.321, 10.741], [0.398, 6.431, 8.52], [9.341, 2.633, 6.492], [5.843, 3.197, 12.443], [3.728, 3.566, 11.03], [2.081, 8.043, 5.797], [0.166, 2.857, 7.394], [4.703, 9.292, 6.387], [2.868, 4.424, 9.999], [6.062, 10.117, 6.899], [10.09, 9.16, 5.487], [3.831, 6.552, 15.307], [6.029, 2.026, 9.014], [3.246, 5.329, 14.485], [9.2, 10.286, 6.263], [0.93, 9.496, 9.804], [1.492, 3.758, 9.551], [1.316, 9.428, 11.412], [9.614, 5.577, 7.925], [9.698, 1.476, 14.767], [4.822, 4.295, 12.008], [9.74, 2.523, 9.812], [6.267, 6.156, 8.454], [7.113, 0.745, 13.447], [4.55, 5.86, 6.544], [5.324, 9.353, 12.824], [10.116, 6.56, 5.557], [7.469, 5.895, 6.237], [5.995, 3.833, 7.014], [8.076, 2.392, 7.472], [6.276, 0.608, 9.737], [7.744, 8.671, 13.8], [9.087, 5.544, 6.348], [8.42, 2.546, 10.718], [3.85, 4.76, 8.715], [1.364, 7.863, 11.896], [0.498, 5.302, 12.222], [9.864, 9.008, 15.369], [1.156, 6.42, 11.279], [6.465, 2.39, 7.496], [7.588, 3.992, 9.986], [0.116, 6.569, 10.049], [8.865, 7.887, 14.679], [8.381, 5.474, 18.114], [8.376, 3.545, 19.088], [4.747, 0.604, 21.391], [8.239, 1.866, 22.97], [2.923, 4.579, 19.733], [2.495, 3.39, 18.02], [2.698, 1.849, 14.326], [6.485, 3.017, 23.399], [4.645, 3.01, 18.165], [8.14, 0.203, 19.187], [9.985, 4.451, 21.868], [3.447, 3.748, 15.077], [4.746, 5.854, 21.385], [9.992, 0.575, 23.344], [1.236, 0.609, 21.386], [4.741, 7.113, 22.967], [1.186, 2.564, 13.385], [0.254, 10.17, 12.381], [9.994, 8.266, 23.397], [8.242, 8.582, 21.584], [4.744, 8.58, 21.578], [0.991, 2.028, 17.364], [9.981, 4.582, 19.859], [4.74, 1.866, 22.97], [6.927, 1.896, 19.229], [4.637, 8.755, 18.796], [1.663, 5.662, 14.439], [4.83, 5.388, 18.994], [6.295, 9.861, 19.823], [1.236, 1.866, 22.969], [1.145, 7.27, 17.373], [1.236, 3.333, 21.577], [1.238, 7.117, 22.964], [3.613, 8.748, 16.942], [5.965, 7.126, 19.056], [7.989, 4.928, 16.111], [6.496, 0.575, 23.342], [4.739, 3.328, 21.575], [2.988, 5.824, 23.329], [9.992, 9.703, 21.87], [8.235, 5.859, 21.386], [2.987, 4.447, 21.865], [8.236, 3.332, 21.579], [1.23, 5.857, 21.384], [6.601, 4.578, 19.79], [3.342, 9.842, 19.764], [10.046, 9.868, 19.728], [10.121, 8.69, 17.775], [1.715, 10.542, 14.818], [2.989, 8.264, 23.395], [2.737, 1.85, 19.373], [4.882, 1.335, 19.404], [1.196, 9.982, 17.802], [6.49, 5.824, 23.343], [8.69, 3.184, 17.079], [6.489, 8.265, 23.4], [1.086, 5.982, 19.183], [6.495, 9.699, 21.873], [8.247, 0.608, 21.388], [0.907, 0.923, 19.243], [8.001, 6.842, 19.413], [6.488, 4.45, 21.869], [5.705, 2.186, 15.568], [9.987, 3.018, 23.397], [2.989, 0.574, 23.337], [8.241, 7.114, 22.971], [2.988, 3.015, 23.395], [1.035, 4.656, 17.808], [9.616, 1.888, 19.386], [1.241, 8.583, 21.573], [9.986, 5.825, 23.339], [2.992, 9.699, 21.87], [3.403, 7.009, 18.867], [3.622, 5.032, 17.307], [9.776, 1.767, 16.644], [6.649, 2.436, 13.913], [8.16, 8.623, 18.42], [5.17, 0.636, 16.187], [2.949, 6.942, 16.896], [9.081, 0.225, 17.368], [4.995, 3.714, 16.394], [7.329, 3.96, 14.578], [4.017, 5.208, 13.055], [5.154, 0.15, 17.852], [2.447, 10.086, 16.483], [8.326, 6.903, 15.808], [10.044, 7.277, 19.334], [3.443, 1.131, 16.178], [2.869, 9.864, 11.6], [10.497, 10.346, 14.189], [8.822, 2.813, 12.235], [9.961, 2.833, 13.6]]}, "run_times": ["melt and quench of 2 cells with the learned potential PET-MAD, 64 runs (164 atoms): 2,758 to 4,999 s each on 4 vCPUs (AMD EPYC, Intel Xeon).", "r²SCAN relaxation, 128 runs (164 atoms): 114 to 558 s each on 16 vCPUs (AMD EPYC, Intel Xeon).", "HSE06 single point, 4 runs (164 atoms): 427 to 525 s each on 16 vCPUs (AMD EPYC)."]}